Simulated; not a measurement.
{"formula": "MgVCo2", "space_group": "P4/mmm", "property": "magnetocrystalline anisotropy and orbital moments", "method": {"name": "r²SCAN with spin–orbit coupling, in the projected form, by second variation, summed by tetrahedra", "program": "dft", "known_error": "On 20 ferromagnetic metals in our tests, given their measured structures and orders, it had the measured easy direction for 16 and the anisotropy constant within a factor of two for 10, but another order can reverse its sign. r²SCAN has no unique form for spins that can tilt. On 60 random magnets with small cells, in the DFT code but with smearing, older PAW data and coarser k-meshes, the spin–orbit part in its multicollinear form, which we trust less, differed from the projected form's by a median of 21%, and had the other sign for 6. In the projected form, second variation came within 10% of self-consistent runs for 56 of the 58 of those that had both."}, "notes": ["In the calculated order, spins are opposed in all of the Co–Co pairs at 2.61 Å and in none at 2.90 Å. The real crystal's pattern can be another.", "The anisotropy is for 0 K, and includes the dipolar energy. We haven't tested the orbital moments against measurements.", "The remaining notes are on the crystal's structure and ground state.", "r²SCAN puts the magnetic metals Cr, Fe and Co too low in energy beside many of their compounds, so one that has been made can seem unstable, most of all where that element is among its competing phases.", "r²SCAN can give a metal moments that are too large, or that the real one lacks, and can choose the wrong order."], "structure": {"cell": {"a": 2.897, "c": 6.204}, "sites": [["Mg", "1a", 0, 0, 0], ["V", "1b", 0, 0, 0.5], ["Co", "2h", 0.5, 0.5, 0.2896]], "relaxed_in": "r²SCAN", "starting_structure": "a calculated one from the Alexandria database"}, "values": {"anisotropy_constant_MJ_per_m3": -0.42, "anisotropy_energy_meV_per_magnetic_atom": -0.069, "easy_plane_at_right_angles_to": "c", "direction_is_clear_of_the_k_point_error": true, "orbital_moments_μB": {"spins along c": {"Co": 0.042}, "spins along a": {"Co": 0.047}}}, "ground_state": {"method": "r²SCAN", "program": "dft", "energy_above_hull_meV_per_atom": 34, "magnetic_order": "antiferromagnetic"}, "notes_on_the_results": {"notes": ["Spin–orbit coupling is added to the collinear state by second variation. In r²SCAN the spin moments within atomic spheres are Mg ±0.05, Co ±1.24 μB.", "The spins lie in the plane at right angles to c. Along c they cost 0.069 meV per magnetic atom more, so K = −0.42 MJ/m³, to within about 0.02 from the k-points and how they are summed.", "In meV per magnetic atom, the energy along a less that along c is made of −0.048 from spin–orbit coupling in second variation with smearing, −0.002 from removing the smearing and −0.019 from the dipolar fields between the atoms (without a sample's shape). Half the change in each element's spin–orbit energy is Mg −0.001, V +0.008, Co −0.052. That splits what two elements cause together equally between them, and would add up to the first part if second order were exact.", "Orbital moments are means over a site's atoms, projected on orthogonalised (Löwdin) atomic orbitals, in second variation, and positive where parallel to the atom's spin.", "The dipolar part is summed over the spin density of the run without spin–orbit coupling. It leaves out each atom's field on itself, taking an atom to be all the points that lie nearest to it. With touching spheres as the atoms, it would be −0.018 meV per magnetic atom, in place of −0.019.", "In its projected form, r²SCAN sees the spin density only along the direction that is being tested, so a tilt of the spins away from that direction has no exchange field.", "The finest k-mesh has 4,056 points. The directions' energies are summed on it by tetrahedra, which have no smearing but converge more slowly with the k-mesh. The density, the spin and orbital moments and the elements' shares have a Gaussian smearing of 0.1 eV. The PAW data and the cutoff, of 561 eV, are the defaults of the DFT code."]}, "run_times": {"this_property": ["r²SCAN single point (8 atoms, 507 k-points, spin-polarised): 22 s on 4 vCPUs (Intel Xeon).", "NumPy and SciPy, dipolar sum over the spin density: 5 s on 4 vCPUs (Intel Xeon).", "r²SCAN single point with force-theorem magnetic anisotropy, continued from the converged state (8 atoms, 507 k-points, 4,056-point k-mesh for the non-self-consistent bands, spin-polarised): 4.2 min on 4 vCPUs (Intel Xeon).", "Together these used 19 vCPU-minutes."]}}